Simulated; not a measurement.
{"formula": "Ca4ScSe5", "space_group": "I4/mmm", "property": "orbital make-up of the electronic states", "method": {"name": "r²SCAN+rVV10, with Löwdin's projections of the states", "program": "our DFT code", "known_error": "In our tests on 61 crystals, our DFT code and VASP agreed within 0.05 eV on a centre and 1 point on a share nine times in ten, but another choice of orbitals often changes a share by 10 to 60% of itself, and typically moves a centre by 0.1 eV, or by 0.3 for an early metal's d and 0.7 for a metal's p."}, "notes": ["Our DFT code projects the states on free atoms' orbitals, made orthogonal by Löwdin's method, and our own script averages over energy, so counts and shares are approximate.", "A shell's centre is the mean energy of the middle 80% of its filled states, over all its element's atoms, and its marks are the means around their 10% and 90% points. Its count includes its share of the bonds, so a formally empty shell has one too.", "Energies are from the Fermi level, and states are counted down to −17 eV. A shell may have gaps between its marks, so its centre is a mean and needn't be a level. Weight in a distant band can pull a mark far out, and the centre too.", "Densities of states are of both spins, and are converged to about 5%, except beside narrow peaks and in dips. Those at the Fermi level are averaged over about 0.1 eV, so beside a steep edge they take in its tail.", "The rest of the states lies in shells that aren't named, such as most elements' outer s, or in no orbital, as between the atoms. Most metals' empty p shells aren't projected on, so their neighbours' counts and shares take in part of that weight.", "The empty d shell of Ca is projected on for the shares, and not for the counts.", "The d shells of Ca and Sc are wide enough to take in part of the neighbours' states, so their weight in the filled states and at the Fermi level can be too high.", "These states are calculated without spin–orbit coupling, which would split Se 4p."], "structure": {"cell": {"a": 4.103, "c": 29.044}, "sites": [["Ca", "4e", 0, 0, 0.1987], ["Ca", "4e", 0, 0, 0.4019], ["Sc", "2a", 0, 0, 0], ["Se", "2b", 0, 0, 0.5], ["Se", "4e", 0, 0, 0.0954], ["Se", "4e", 0, 0, 0.3007]], "relaxed_in": "r²SCAN+rVV10", "starting_structure": "a calculated one from the Alexandria database"}, "values": {"filled_shells": {"Sc 3d": {"electrons_per_atom": 1.8, "centre_eV": -2.98, "lower_mark_eV": null, "upper_mark_eV": -0.1}, "Se 4p": {"electrons_per_atom": 5.3, "centre_eV": -4.29, "lower_mark_eV": -5.5, "upper_mark_eV": -3.4}}, "states_at_the_fermi_level_per_eV_per_atom": 0.22, "mean_states_per_eV_per_atom_in_ranges_from_the_fermi_level": {"−1.5 to 0 eV": 0.067, "−0.3 to 0 eV": 0.19, "0 to 0.3 eV": 0.27, "0 to 1.5 eV": 0.59}, "shares_at_the_fermi_level_percent": {"Sc 3d": 66, "Ca 3d": 23, "Se 4p": 6, "the rest": 5}, "states_at_the_fermi_level_per_eV_per_atom_of_its_element": {"Ca 3d": 0.13, "Sc 3d": 1.42, "Se 4p": 0.025}}, "ground_state": {"method": "r²SCAN+rVV10", "program": "our DFT code", "energy_above_hull_meV_per_atom": 46, "magnetic_order": "none"}, "notes_on_the_results": {"notes": ["Part of Sc 3d lies far down, among the s bands, which pull its lower mark down to −8.0 eV, so that isn't given as a value.", "Within 1.5 eV of the Fermi level the density of states, per eV and atom and averaged over about 0.1 eV, is highest (1.00) at +0.95 eV. Unaveraged, it is under 0.002, as in a gap or a very light band, from about −2.59 to −1.04 eV."]}, "run_times": {"this_property": ["Our DFT code, r²SCAN+rVV10 single point with density of states, 6 runs (10 atoms, 16×16×16 k-mesh for the density of states, spin-polarised): from 81 s (9×9×9 k-mesh) to 3.4 min (13×13×13 k-mesh) on 16 vCPUs (AMD EPYC), summing to 14 min.", "Of these, the runs added for the analysis of the shells (methods run: r²SCAN+rVV10) used 1.7 vCPU-hours.", "Of these, the runs added for the analysis of the Fermi level (methods run: r²SCAN+rVV10) used 2.0 vCPU-hours.", "A calculation may also rest on runs that weren't added for it."]}}